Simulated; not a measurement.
{"formula": "Sc2Pd5Zn", "space_group": "Pbam", "property": "optical response and colour of a metal", "method": {"name": "r²SCAN", "program": "dft", "known_error": "In our tests on 21 metals, its reflectance near 633 nm missed the measured one by 4 percentage points in the median, but by 19 to 28 in copper, TiN and AuAl₂, and in an earlier test by 38 in VN."}, "notes": ["The spectrum is that of independent particles, without local fields or spin–orbit coupling. The free electrons' damping isn't calculated, but taken as 0.1 eV. The transitions between bands are smeared by 0.1 eV, and their lifetimes, which would smooth peaks and dips, are left out.", "A reflectance is a flat surface's at normal incidence, and the colour is that of its mirror reflection in daylight. They and ε are means over polarisations. The film is free-standing and has that mean ε, and the sunlight is AM1.5G. The sphere is far smaller than the wavelength, and a value for a range is a mean over photon energy.", "The lowest plasmon is taken as the first energy at which ε₁ rises through zero with an ε₂ under 2, or under 5 if that zero is sharp. The strongest peak of energy loss can lie far higher. Over 8 eV ε₁ often grazes zero, so the plasmon can be many eV wide, and another zero could have counted. Its energy hasn't been tested against measurement."], "structure": {"cell": {"a": 5.576, "b": 11.004, "c": 4.047}, "sites": [["Sc", "4g", 0.2033, 0.1366, 0], ["Pd", "2b", 0, 0, 0.5], ["Pd", "4g", 0.2072, 0.3877, 0], ["Pd", "4h", 0.0467, 0.7457, 0.5], ["Zn", "2d", 0, 0.5, 0.5]], "relaxed_in": "r²SCAN", "starting_structure": "a guess, made by putting other elements into another crystal's structure, and relaxing or resizing it with learned potentials"}, "values": {"unscreened_plasma_energy_of_free_electrons_eV": 2.02, "least_unscreened_plasma_energy_over_polarisations_eV": 1.85, "polarisation_of_plasmon_and_onset": "along a", "lowest_plasmon_eV": 9.91, "interband_onset_eV": null, "reflectance_percent": {"450 nm": 61, "550 nm": 60, "633 nm": 57, "650 nm": 56}, "permittivity_at_633_nm": {"ε1": 12, "ε2": 32}, "interband_ε2": {"0.5 eV": 29, "0.75 eV": 22, "1 eV": 29, "1.25 eV": 33, "1.5 eV": 33, "2 eV": 32, "3 eV": 17, "5 eV": 8.2}, "colour_CIELAB": {"L*": 82, "a*": -3, "b*": -1, "C*": 3}, "sunlight_absorbed_by_an_opaque_piece_percent": 43, "daylight_through_a_10_nm_film_percent": 13, "width_of_hyperbolic_range_eV": 0.0, "absorption_of_a_small_sphere_in_water_um2_per_um3": {"400 to 700 nm": 10, "700 to 1350 nm": 3.0}, "mean_interband_ε2_from_800_to_2500_nm": 29}, "ground_state": {"method": "r²SCAN", "program": "dft", "energy_above_hull_meV_per_atom": 0, "magnetic_order": "none"}, "notes_on_the_results": {"notes": ["The free electrons' plasma energy is 2.02 eV (2.1 along a, 2.1 along b and 1.8 along c). The plasmon is given for light polarised along a, where the crystal conducts best. That polarisation's ε₁ first rises through zero at 0.27 eV, but with an ε₂ of 45 that is too damped to count as a plasmon. The lowest zero that is sharp, or has little loss, is the plasmon at 9.91 eV.", "Up to 8 eV, the mean ε₂ of the transitions between bands has a local peak of 35 at 1.4 eV. For light polarised along a, the ε₂ of the transitions between bands is already over 1 at 0.3 eV, the lowest energy that is looked at, so no onset is given. A clear window, in which it stays under 1 just above the plasmon, is looked for only where the plasmon lies under 5 eV.", "At 633 nm, depending on the polarisation, it reflects 54% along a, 56% along b and 60% along c, a contrast of 6 points.", "The absorption of a small sphere of it in water has no strong, clear peak between 0.5 and 5 eV, but rises to 65 μm² per μm³ by 5 eV. The sphere's plasmon needs ε₁ near −3.5 and a small ε₂.", "From 2.21 eV to 2.47 eV, ε₁ is negative for one polarisation and positive for another. But to count as hyperbolic it has to be larger in size than ε₂ in both, and no such range is 0.05 eV wide. Within that stretch it comes nearest at 2.33 eV, where ε is 5.4 + 32i along a, 0.61 + 35i along b and −5.0 + 32i along c."]}, "run_times": {"this_property": ["r²SCAN single point with independent-particle optics (16 atoms, 240 k-points, 120-point k-mesh for the optics, 271 bands, k·p interpolation between the k-points): 5.9 min on 4 vCPUs (AMD EPYC)."]}}